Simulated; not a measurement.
{"formula": "SbSBr", "space_group": "Pnma", "property": "relaxed structure and ground state", "method": {"name": "revTPSS", "program": "VASP 6.6.1", "in_general": "The crystal is relaxed with density functional theory in VASP, a plane-wave PAW code, using revTPSS, a meta-GGA functional, with spin. DFT starts from a learned potential's guess (PET-MAD or PET-OMat) where that lies near the starting structure, and from the starting structure too where the guess goes far. A few collinear magnetic orders are tried wherever a moment survives, and the relaxation keeps the starting symmetry unless such an order lowers it. All this is at 0 K, for perfectly ordered crystals, without zero-point energy, spin–orbit coupling, a Hubbard U or long-range dispersion forces. VASP gives the energies, forces and stresses, and our own optimiser moves the atoms and the cell, with the stress corrected for the finite cutoff.", "caveats": ["In our tests this functional took one or more elements, which it isn't run on, to energies that seem too low by over 0.1 eV per atom. A compound could do the same."]}, "values": {"volume_Å3_per_atom": 27.72, "density_g_per_cm3": 4.67, "formation_energy_eV_per_atom": -0.485, "band_gap_eV": 1.85, "least_direct_gap_eV": 1.86, "magnetic_order": "none"}, "structure": {"cell": {"a": 8.28, "b": 3.94, "c": 10.196}, "sites": [["Sb", "4c", 0.1163, 0.25, 0.1305], ["S", "4c", 0.3351, 0.25, 0.4579], ["Br", "4c", 0.0272, 0.25, 0.6899]], "relaxed_in": "revTPSS", "starting_structure": "a measured one from the Crystallography Open Database", "before_relaxation": {"space_group": "Pnma", "cell": {"a": 8.178, "b": 3.934, "c": 9.7}, "sites": [["Sb", "4c", 0.1231, 0.25, 0.1321], ["S", "4c", 0.337, 0.25, 0.4518], ["Br", "4c", 0.0132, 0.25, 0.6768]]}}, "measured": ["Measured at an unlisted temperature: a = 8.178 Å, b = 3.934 Å and c = 9.700 Å (Inushima, Journal of Physics and Chemistry of Solids 60, 587, 1999; COD 1521208). The relaxed volume is 6.6% larger. In the measured cell, the relaxed fractional coordinates put every atom within 0.18 Å of its measured place."], "notes_on_the_results": {"notes": ["Relaxed SbSBr: space group Pnma, 12 atoms in the primitive cell, 27.72 Å³ per atom, 4.67 g/cm³", "Neighbours: Sb has 3 S (1 at 2.50 and 2 at 2.67 Å) and 2 Br at 2.94 Å. S has 3 Sb (1 at 2.50 and 2 at 2.67 Å). Br has 2 Sb at 2.94 Å (84° apart). The shortest Sb–Sb distance is 3.83 Å.", "The strongest bonds, judged by their lengths, form chains, and the shortest contact between those is S–Br at 3.48 Å.", "Formation energy: −0.485 eV per atom, from rhombohedral Sb (space group R-3m), orthorhombic S₈ (space group Fddd) and solid Br₂ (space group Cmce).", "Magnetism: no moments survive from a start with parallel spins.", "Band gap (revTPSS): 1.85 eV, indirect, from a point near k = (0.27, 0, 0) to Γ. At their nearest, the two edges' k-points lie 0.20 Å⁻¹ apart. The least direct gap is 1.86 eV, at a point near k = (0.18, 0, 0.25). Here k is in the reciprocal axes of the conventional cell."]}, "run_times": {"this_calculation": ["VASP, revTPSS single point (12 atoms, 16 k-points, spin-polarised, light settings): 6.5 min on 4 vCPUs (AMD EPYC).", "The learned potential PET-OMat, finite-difference Hessian to precondition DFT's relaxation, 2 runs (12 atoms): 9 to 13 s each on 4 vCPUs (AMD EPYC).", "VASP, revTPSS relaxation (12 atoms, 16 k-points, 5 steps): 11 min on 4 vCPUs (Intel Xeon).", "VASP, revTPSS relaxation (12 atoms, 72 k-points, 3 steps): 6.8 min on 16 vCPUs (AMD EPYC).", "VASP, revTPSS single point with band energies (12 atoms, 36 k-points, bands at 126 k-points): 11 min on 16 vCPUs (AMD EPYC).", "Together these used 5.9 vCPU-hours."]}}